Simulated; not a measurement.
{"formula": "RuSbAs", "space_group": "Pmn2_1", "property": "band gap", "method": {"name": "HSE06, without phonons or spin–orbit coupling, but for the values that name the coupling", "program": "dft", "known_error": "In our tests on 13 compounds of Ru, Rh or Os without moments, to which it gave under 2.3 eV, HSE06's gap was always wider than the measured one, by 0.35 eV on average."}, "notes": ["HSE06's band edges were sought on its k-mesh, at points where the ground state's bands lie at or near their edges, and where its own levels pointed to a narrower gap. So a place that symmetry doesn't fix is usually taken from those bands, and is only rough.", "The change that spin–orbit coupling makes to the gap is from HSE06 made self-consistent with it.", "Coordinates of k are in the reciprocal axes of the conventional cell."], "values": {"band_gap_eV": 0.64, "gap_type": "indirect", "valence_top_at": "near k = (0.23, 0.37, 0)", "conduction_bottom_at": "near k = (0.28, 0, 0)", "least_direct_gap_eV": 0.97, "least_direct_gap_at": "near k = (0.26, 0.31, 0)", "band_gap_with_spin_orbit_eV": 0.58, "least_direct_gap_with_spin_orbit_eV": 0.87}, "structure": {"cell": {"a": 3.114, "b": 6.466, "c": 5.705}, "sites": [["Ru", "2a", 0, 0.2333, 0], ["Sb", "2a", 0, 0.616, 0.1622], ["As", "2a", 0, 0.8903, 0.8082]], "relaxed_in": "r²SCAN", "starting_structure": "a calculated one from the Open Quantum Materials Database"}, "ground_state": {"method": "r²SCAN", "program": "dft", "energy_above_hull_meV_per_atom": 27, "band_gap_eV": 0.18, "band_gap_with_spin_orbit_eV": 0.14, "magnetic_order": "none"}, "run_times": {"this_property": ["HSE06 single point with band energies, 3 runs (6 atoms): from 16 s (32 k-points, bands at 4 k-points) to 53 s (180 k-points, bands at 13 k-points) on 16 vCPUs (Intel Xeon), summing to 1.9 min.", "HSE06+SOC single point with band energies (6 atoms, 32 k-points, bands at 4 k-points): 2.1 min on 16 vCPUs (Intel Xeon).", "Together these used 64 vCPU-minutes."]}}